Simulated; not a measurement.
{"material": "amorphous Ge₂₆S₅₈Te₁₆", "family": "selector and phase-change alloys", "design": {"base": "S", "second": "Ge", "second_percent": 26, "third": "Te", "third_percent": 16, "fourth": null, "fourth_percent": 0}, "nominal_atomic_percent": {"Ge": 26.0, "S": 58.0, "Te": 16.0}, "method": "One cell of this glass, which learned potentials quenched from the melt and DFT then relaxed. One cell's values scatter about the glass's. The melts were cooled under a load, which was chosen to bring six trial glasses near their measured densities. So fast a quench leaves more disorder than a real glass has, and the composition may really crystallise or unmix. VASP then calculated the cells in r²SCAN+rVV10 at one k-point, without spin. A learned potential proposes how the ions follow a strain or a field, and directions in which it slides are pinned. That can leave one cell's modulus a fifth too high. The moduli are Voigt's averages, an upper bound. Neighbours are counted within 0.4 Å of the sum of their covalent radii but not across four-membered rings, and their means are over the atoms. The mean bond length averages each kind of bond's median. The formation energy is from the elements' crystals and molecules, with no correction. The electrons' responses are plain r²SCAN's. The spectrum is of independent electrons on a finer mesh, with the empty bands raised by HSE06's shift. Tauc's line is fitted where α is 100,000 to 400,000 per cm. The index is at 1550 nm, from that spectrum alone. The index leaves out the defects' absorption, below the Tauc gap or under 0.25 eV in r²SCAN. A nearly gapless cell's index can be a fifth from the others'.", "check_against_measurements": {"summary": "Against measurements on chalcogenide films and glasses, this method's mean error, and its root-mean-square error in a change, were: density 3% low and 4% (32 cases, and 1 with no value); Young's modulus 14% low and 20% (32 cases); index 7% high and 11% (18 cases); dielectric constant κ 4% high and 24% (8 cases, and 2 with no value); Tauc gap 22% low and 29% (27 cases). Over amorphous materials of all sorts, they were 1% high and 2% for 50 bond lengths, and 1% high and 13% for 53 coordination numbers. Between like materials the Tauc gap did no better than predicting no change. There were too few cases to judge dielectric constant κ. No formation energy or thermal conductivity was compared.", "properties": {"density": {"bar": "met", "least_change_taken_as_resolved": "10%"}, "Young's modulus": {"bar": "missed, with an error in a change of 20%, against a bar of 13% and 44% for predicting no change", "least_change_taken_as_resolved": "22%"}, "refractive index": {"bar": "missed, with an error in a change of 11%, against a bar of 3.5% and 22% for predicting no change", "least_change_taken_as_resolved": "13%"}, "mean bond length": {"bar": "missed, with an error in a change of 2.7% among films, against a bar of 2% and 22% for predicting no change", "least_change_taken_as_resolved": "4%"}, "mean coordination number": {"bar": "missed, with an error in a change of 13% (15% among films), against a bar of 10% and 69% for predicting no change", "least_change_taken_as_resolved": "17%"}}, "failed": {"Tauc gap, between like materials": "an error in a change of 29%, against a bar of 9% and 24% for predicting no change"}}, "atoms_in_the_cell": {"Ge": 26, "S": 58, "Te": 16}, "density_g_per_cm3": 3.226, "youngs_modulus_gpa": 15.955, "mean_coordination": 2.54, "mean_bond_length_angstrom": 2.297, "formation_energy_ev_per_atom": -0.211, "static_dielectric_constant": 7.157, "refractive_index": 2.285, "tauc_gap_ev": 1.732, "bulk_modulus_gpa": 12.939, "shear_modulus_gpa": 6.163, "electronic_dielectric_constant": 5.182, "hse06_gap_between_levels_at_gamma_ev": 2.067, "failures": [], "structure_from_the_learned_potential": {"cubic_cell_side_angstrom": 14.239, "positions_angstrom": {"Ge": [[11.139, 5.302, 7.603], [3.121, 3.738, 12.74], [0.518, 1.162, 12.607], [1.796, 9.524, 5.187], [10.789, 8.09, 9.333], [8.887, 1.992, 0.39], [12.415, 7.927, 3.209], [13.957, 12.409, 11.382], [1.995, 9.967, 10.54], [5.45, 4.94, 10.503], [5.921, 0.443, 6.745], [2.417, 6.387, 10.68], [6.323, 13.447, 10.009], [4.663, 10.979, 11.308], [12.42, 14.014, 8.643], [9.317, 13.564, 1.372], [8.077, 5.468, 9.239], [12.983, 4.864, 1.773], [6.53, 13.21, 3.527], [10.157, 8.522, 5.966], [9.051, 0.313, 8.44], [4.029, 1.333, 3.907], [0.044, 10.883, 2.711], [12.716, 12.905, 0.312], [3.344, 11.982, 3.362], [1.192, 6.283, 3.753]], "S": [[2.905, 3.008, 3.002], [1.551, 5.241, 12.35], [13.106, 0.812, 14.084], [11.831, 12.651, 7.029], [9.502, 4.025, 8.424], [7.518, 4.909, 11.34], [8.596, 7.639, 9.157], [2.073, 11.038, 1.801], [10.572, 12.316, 0.024], [3.483, 10.938, 5.345], [13.532, 6.843, 4.802], [13.614, 11.296, 13.303], [0.196, 11.013, 9.757], [13.465, 9.107, 1.637], [1.519, 13.662, 11.706], [4.539, 6.926, 11.025], [5.296, 11.818, 2.303], [11.349, 6.382, 1.967], [12.795, 4.005, 6.891], [0.275, 0.154, 8.05], [13.318, 3.183, 3.271], [8.625, 12.491, 3.196], [10.965, 1.471, 8.573], [5.03, 13.139, 11.778], [14.148, 10.652, 4.905], [8.008, 0.582, 10.414], [6.058, 5.013, 8.348], [13.152, 12.776, 2.493], [12.072, 13.368, 10.781], [1.41, 8.622, 7.183], [3.765, 10.45, 9.306], [10.057, 6.307, 5.883], [8.238, 9.69, 5.99], [2.206, 5.294, 8.718], [13.812, 2.425, 10.986], [11.076, 9.523, 11.008], [2.456, 8.122, 3.592], [10.87, 9.307, 4.0], [2.172, 2.076, 13.84], [4.83, 0.07, 8.621], [4.927, 4.378, 13.874], [10.282, 1.238, 1.986], [0.802, 5.723, 1.639], [6.989, 11.483, 9.198], [11.516, 9.257, 7.563], [4.23, 3.116, 10.88], [2.487, 14.02, 3.523], [6.06, 1.084, 2.989], [12.101, 6.307, 9.353], [2.907, 10.36, 12.547], [6.065, 12.735, 5.652], [7.758, 3.805, 1.033], [7.893, 1.451, 6.832], [12.933, 4.174, 13.87], [9.937, 2.282, 12.698], [7.685, 0.129, 0.087], [0.945, 8.013, 10.559], [4.33, 1.857, 6.05]], "Te": [[11.76, 2.824, 5.043], [9.646, 12.065, 8.009], [1.061, 2.162, 9.161], [6.389, 8.302, 6.618], [3.128, 6.898, 7.184], [10.75, 4.517, 12.929], [11.017, 8.146, 13.047], [6.684, 4.358, 4.832], [8.797, 4.349, 3.161], [9.06, 9.12, 0.398], [2.682, 4.533, 5.02], [6.096, 7.016, 4.245], [6.929, 7.74, 13.459], [4.766, 8.272, 0.785], [7.045, 9.988, 11.325], [4.448, 5.632, 1.642]]}}, "structure_relaxed_by_dft": {"cubic_cell_side_angstrom": 14.39, "positions_angstrom": {"Ge": [[11.247, 5.346, 7.64], [2.969, 3.811, 12.679], [0.362, 1.221, 12.912], [2.016, 9.555, 5.186], [10.994, 8.034, 9.572], [8.858, 1.859, 0.231], [12.718, 8.101, 3.44], [14.1, 12.571, 11.633], [1.987, 10.08, 10.602], [5.438, 4.952, 10.522], [6.101, 0.481, 6.77], [2.378, 6.436, 10.576], [6.314, 13.578, 10.049], [4.647, 11.097, 11.332], [12.477, 14.209, 8.997], [9.447, 13.66, 1.378], [8.151, 5.498, 9.343], [12.995, 5.023, 1.857], [6.689, 13.339, 3.529], [10.439, 8.688, 6.188], [9.14, 0.286, 8.655], [4.256, 1.342, 3.914], [0.206, 11.005, 2.817], [12.934, 13.02, 0.477], [3.553, 12.077, 3.409], [1.264, 6.302, 3.739]], "S": [[3.05, 2.963, 2.945], [1.341, 5.206, 12.112], [13.243, 0.81, 0.123], [11.961, 12.848, 7.346], [9.57, 4.092, 8.447], [7.499, 4.887, 11.406], [8.776, 7.662, 9.463], [2.223, 11.167, 1.863], [10.815, 12.359, 0.188], [3.768, 10.903, 5.312], [13.86, 6.902, 4.946], [13.878, 11.458, 13.58], [0.149, 11.182, 9.976], [13.748, 9.206, 1.794], [1.43, 13.956, 11.917], [4.488, 6.941, 11.032], [5.48, 11.91, 2.312], [11.48, 6.621, 2.275], [12.692, 3.883, 6.802], [0.17, 0.422, 8.539], [13.189, 3.252, 3.245], [8.775, 12.592, 3.215], [10.995, 1.491, 8.984], [4.957, 13.278, 11.779], [0.175, 10.783, 5.014], [7.984, 0.55, 10.565], [6.133, 5.079, 8.388], [13.431, 12.88, 2.649], [12.135, 13.412, 11.096], [1.659, 8.694, 7.202], [3.729, 10.596, 9.331], [10.226, 6.491, 5.988], [8.466, 9.752, 6.022], [2.175, 5.38, 8.586], [13.483, 2.399, 11.497], [11.424, 9.364, 11.317], [2.573, 8.122, 3.563], [11.3, 9.565, 4.305], [2.066, 2.257, 13.967], [4.904, 0.095, 8.586], [4.754, 4.513, 13.82], [10.19, 1.298, 1.958], [0.715, 5.774, 1.642], [6.967, 11.612, 9.218], [11.692, 9.376, 7.902], [4.17, 3.149, 10.867], [2.722, 14.124, 3.713], [6.243, 1.044, 2.913], [12.288, 6.233, 9.409], [2.909, 10.456, 12.603], [6.184, 12.919, 5.665], [7.45, 3.504, 0.718], [8.106, 1.415, 6.96], [12.842, 4.467, 14.065], [10.057, 2.329, 12.8], [7.848, 14.259, 14.329], [0.945, 8.119, 10.499], [4.671, 2.019, 5.995]], "Te": [[11.485, 3.027, 4.883], [9.778, 12.194, 8.253], [0.477, 2.593, 9.597], [6.75, 8.228, 6.68], [3.315, 6.924, 7.157], [10.585, 4.634, 13.23], [11.169, 8.137, 13.412], [7.344, 4.491, 4.527], [8.822, 4.781, 2.231], [9.089, 9.255, 0.348], [2.777, 4.527, 4.908], [6.092, 6.955, 4.387], [6.943, 7.885, 13.529], [4.726, 8.265, 0.678], [7.026, 10.106, 11.317], [4.396, 5.633, 1.522]]}}, "run_times": ["melt and quench on a learned NEP in LAMMPS, and an anneal on PET-MAD-S 1.6, 6 runs (100 atoms): 1,332 to 1,372 s each on 4 vCPUs (AMD EPYC).", "r²SCAN+rVV10 relaxation in VASP, 6 runs (100 atoms): 454 to 1,043 s each on 16 vCPUs (AMD EPYC, Intel Xeon).", "r²SCAN response to a field in VASP, 4 runs (100 atoms): 1,489 to 3,418 s each on 16 vCPUs (AMD EPYC, Intel Xeon).", "r²SCAN+rVV10 force constants in VASP, 4 runs (100 atoms): 488 to 797 s each on 16 vCPUs (AMD EPYC, Intel Xeon).", "r²SCAN+rVV10 elastic constants in VASP, 6 runs (100 atoms): 660 to 2,412 s each on 16 vCPUs (AMD EPYC, Intel Xeon).", "HSE06 levels in VASP, 4 runs (100 atoms): 179 to 218 s each on 16 vCPUs (AMD EPYC, Intel Xeon).", "r²SCAN optical spectrum in VASP, 4 runs (100 atoms): 367 to 745 s each on 16 vCPUs (AMD EPYC, Intel Xeon)."]}